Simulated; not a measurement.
{"formula": "RbInW2O8", "space_group": "P-3m1", "property": "point defect", "of": {"defect": "O vacancy", "site_is_one_of": [["O", "2d", "1/3", "2/3", 0.0274], ["O", "6i", 0.1664, 0.8336, 0.3298]]}, "method": {"name": "r²SCAN supercell at one k-point, searched from several starting structures in PBEsol, corrected for its size, and set against HSE06's band edges", "program": "VASP 6.6.1, with our DFT code for the band edges and the permittivity, and pydefect 0.10.1 for the correction", "known_error": "Seven anion vacancies' levels were 0.6 eV from measured ones on average; formation energies were 0.5 eV off for Schottky and Frenkel pairs, nearly all in halides, and a like calculation of neutral oxygen vacancies was 0.8 eV off."}, "notes": ["Charges from +2 to −4 were calculated, in a supercell of 48 atoms whose images lie 9.6 Å apart. There, at one mean-value k-point, away from Γ, VASP relaxed twelve defect structures with PBEsol, and then, with r²SCAN, the best at each charge that the defect held. A relaxation stops, often at its first step in the second functional, once it is predicted to gain under 4 meV more in the first or 8 meV in the second, and that gain is counted. One that runs out of steps may have up to 50 meV left. The size correction (after Kumagai and Oba) uses a static permittivity of 4.4 to 6.3 by axis.", "The band edges are HSE06's, by our DFT code, 6.3 eV apart. Aligned by the mean electrostatic potential, HSE06's valence-band top lies 0.72 eV below r²SCAN's, and its conduction-band bottom 0.42 eV above r²SCAN's, whose gap is 5.17 eV with the supercell's settings. These values leave out spin–orbit coupling, which narrows the ground state's gap by 0.04 eV. Unless it is said below, a deep level stays put while those edges move, so its depth changes by that edge's shift.", "The remaining notes are on the crystal's structure and ground state.", "A real form can lie above another if it is made at high pressure or temperature. DFT can also misrank two forms, as r²SCAN puts rutile above anatase, and hcp Co above bcc.", "In a wide-gap oxide of Ti, V, Nb, Ta, Mo or W, the gap in r²SCAN is typically 0 to 15% below the measured edge of absorption, by our tests."], "caution": "Some of these results are doubtful; see the notes after them.", "values": {"stable_charges": null, "transition_levels": null, "formation_energy_with_fermi_level_at_valence_band_top_eV": null, "formation_energy_with_fermi_level_in_mid_gap_eV": null}, "structure": {"cell": {"a": 5.875, "c": 7.584}, "sites": [["Rb", "1a", 0, 0, 0], ["In", "1b", 0, 0, 0.5], ["W", "2d", "1/3", "2/3", 0.2564], ["O", "2d", "1/3", "2/3", 0.0274], ["O", "6i", 0.1664, 0.8336, 0.3298]], "relaxed_in": "r²SCAN", "starting_structure": "a calculated one from the Materials Project"}, "ground_state": {"method": "r²SCAN", "program": "our DFT code", "energy_above_hull_meV_per_atom": 18, "magnetic_order": "none"}, "notes_on_the_results": {"notes": ["The defect's levels aren't settled, since at a charge of +2, −3 and −4 the whole cell rearranged. Started from the same rearrangement, the perfect supercell gains nothing that matters in PBEsol, so the rearrangement is the defect's own, and reaches too far for this cell.", "The study goes on without counting those runs of the defect, so none of the numbers below is settled. That leaves no calculated state at a charge of +2, −3 and −4, though one there may be stable. It may lie far lower, so any formation energy below may be far too high, and any charge beyond those that were calculated is a guess. As the Fermi level rises through the gap, the defect's charge goes from +1 to 0, then −2. (+1/0) lies 2.96 eV above the valence-band top and 3.35 eV below the conduction-band bottom. (0/−2) lies 5.53 eV above the valence-band top and 0.78 eV below the conduction-band bottom. It takes more than one electron at once (negative U), and there the charge −1 lies 0.14 eV higher.", "At a charge of +1, with one unpaired electron and 92% of the atoms' spin on one W, its nearest W (at first 1.74 Å away) moves about 0.15 Å outwards. At a charge of 0, its nearest W (at first 1.74 Å away) moves about 0.35 Å outwards. At a charge of −2, its nearest W (at first 1.74 Å away) moves about 0.2 Å outwards.", "Formation energy, not settled: 2.77 eV with the Fermi level in mid-gap (−0.19 eV at the valence-band top and 1.21 eV at the conduction-band bottom), under the conditions of growth that favour the defect most, with a chemical potential, counted from the element at 0 K, of −2.13 eV for O, in equilibrium with solid Rb₂W₄O₁₃ (structure by analogy), solid RbW₃O₉ and solid Rb₂W₂O₇ from the Materials Project. Under the conditions that favour it least, it costs 1.03 eV more. Where the energy is below zero, the defect would form until it had moved the Fermi level. These energies put the crystal 18 meV per atom above its competing phases of other formulas, which is within the functional's error, so it is taken as level with them, which narrows the chemical potentials' range or fixes them.", "At a charge of +1 the defect can capture an electron from the conduction-band bottom, which frees 3.35 eV. Its luminescence isn't settled, since its levels aren't, so these numbers are only for information. The atoms then move, by 4.8 amu^½ Å in mass-weighted distance, and give 0.93 eV to phonons, so the emission peaks at 2.42 eV. Of that relaxation, 0.37 eV is the correction for the cell's size, mostly for the ions' polarisation beyond it. The motion and its forces are only those within the cell. By the forces that set off that motion, the phonons' mean energy is 52 meV, and so the Huang–Rhys factor is 18. That makes the band 0.52 eV wide at half its height in the cold, and 0.59 eV at 300 K. The two states' parabolas cross 1.6 eV up, which is the classical barrier to capture without light. Any error in HSE06's gap passes into these energies.", "At a charge of +2, −3 and −4 at least one starting structure didn't settle, or rearranged the whole cell, and is left out. It didn't settle on every site, so a lower one may have been missed.", "These further numbers aren't settled. States at a charge of +2, −3 and −4 aren't counted, since the whole cell rearranged. If they are counted, then by r²SCAN's own states, at +2, +1, 0, −1, −2, −3 and −4, (+2/0) lies 2.89 eV below the conduction-band bottom, (−2/−4) lies 0.73 eV below the conduction-band bottom and the uncounted state at a charge of −3 misses being stable by 0.62 eV. The formation energy in mid-gap is then 2.25 eV, under the conditions of growth that favour the defect most.", "The remaining notes are on the crystal's structure and ground state.", "Another structure of this formula, one built by analogy with a form of RbGdW₂O₈, in space group C2/c, lies 17 meV per atom below the crystal."]}, "run_times": {"this_property": ["Our DFT code, r²SCAN single point (12 atoms, 48 k-points): 6 s on 4 vCPUs (Intel Xeon).", "Our DFT code, HSE06 single point with band energies (12 atoms, 36 k-points, bands at 2 k-points): 36 s on 16 vCPUs (Intel Xeon).", "Our DFT code, r²SCAN single point with band energies (12 atoms, 100 k-points, bands at 4 k-points): 6 s on 4 vCPUs (Intel Xeon).", "Our DFT code, r²SCAN DFPT Γ-point phonons, permittivity and Born charges with their ground state (12 atoms, 48 k-points, further k-points of its own for the field's response): 27 s on 16 vCPUs (Intel Xeon).", "pydefect, finite-size charge corrections, 19 runs: 2 to 4 s each on 4 vCPUs, summing to 47 s.", "Its runs, timed or not, include those on the perfect crystal, and any on an element, but not those behind its hull of competing phases."]}}